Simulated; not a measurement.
{"formula": "IrSiS", "space_group": "P2_1/c", "property": "point defect", "of": {"defect": "interstitial H"}, "method": {"name": "DD-RSH-CAM supercell at one k-point, with the atoms held where r²SCAN left them after a search in PBEsol, and corrected for its size", "program": "VASP 6.6.1, with our DFT code for the band gap and the permittivities, and pydefect 0.10.1 for the correction", "known_error": "Hydrogen's levels were 0.13 eV from measured ones on average in eight semiconductors."}, "notes": ["Charges from +1 to −1 were calculated, in a supercell of 72 atoms whose images lie 11.2 Å apart. There, at one mean-value k-point, away from Γ, VASP relaxed 14 defect structures with PBEsol, and then, with r²SCAN, the best at each charge that the defect held. A relaxation stops, often at its first step in the second functional, once it is predicted to gain under 4 meV more in the first or 8 meV in the second, and that gain is counted. One that runs out of steps may have up to 50 meV left. The size correction (after Kumagai and Oba) uses a static permittivity of 15.9 to 17.2 by axis.", "Only its likeliest places were calculated, so a lower one may have been missed. Only the nearest neighbours are listed, so longer bonds may be left out.", "The remaining notes are on the crystal's structure and ground state.", "The gap in r²SCAN is typically 20 to 30% too narrow, by our tests."], "values": {"host_band_gap_eV": 1.62, "stable_charges": [1, -1], "further_charges_may_be_stable": true, "transition_levels": [{"charges": "+1/-1", "above_valence_band_eV": 1.11, "below_conduction_band_eV": 0.51}]}, "structure": {"cell": {"a": 5.861, "b": 5.896, "c": 5.954, "beta": 111.6}, "sites": [["Ir", "4e", 0.2283, 0.005, 0.2079], ["Si", "4e", 0.1606, 0.1304, 0.8164], ["S", "4e", 0.3392, 0.6126, 0.1355]], "relaxed_in": "r²SCAN", "starting_structure": "a guess, made by putting other elements into another crystal's structure, and relaxing or resizing it with learned potentials"}, "ground_state": {"method": "r²SCAN", "program": "our DFT code", "energy_above_hull_meV_per_atom": 0, "magnetic_order": "none"}, "notes_on_the_results": {"notes": ["VASP then ran DD-RSH-CAM on three of the defect's structures and on the perfect cell, with the atoms held. Those are the states that were stable in r²SCAN or might become so, and the hybrid hasn't tested any other charge. The valence-band top is the perfect cell's highest level, moved by r²SCAN's step from its k-point to the true top, and the gap of 1.6 eV is DD-RSH-CAM's by our DFT code. These values leave out spin–orbit coupling, which narrows the ground state's gap by 0.08 eV. DD-RSH-CAM's share of exact exchange falls from 100% at short range to 8% at long range, which is the inverse of the crystal's electronic permittivity, and is half way between at 0.3 Å. Where a band edge is made of d levels whose shell isn't full, DD-RSH-CAM's gap can be far too wide: by 1 to 3 eV in the monoxides from MnO to NiO (Liu et al., 2020, J. Phys.: Condens. Matter 32, 015502). In our tests it is 0.7 eV too wide in TiO₂, whose shell is empty, and in LiCoO₂, whose cobalt has no moment, it is 6.5 eV where HSE06 gives 4.2.", "As the Fermi level rises through the gap, the defect's charge goes from +1 to −1. (+1/−1) lies 1.11 eV above the valence-band top and 0.51 eV below the conduction-band bottom. It takes more than one electron at once, but there the charge 0 lies 0.02 eV higher, so near that a negative U isn't shown.", "Counting from the valence-band top, the study from r²SCAN's energies, in HSE06's gap of 1.8 eV, has (+1/−1) at 1.35 eV. That puts (+1/−1) 0.47 eV below HSE06's conduction-band bottom.", "At a charge of +1, it has 1 Ir at 1.59 Å and 1 Si at 1.71 Å. At a charge of −1, it has 1 Si at 1.64 Å and 1 Ir at 1.77 Å."]}, "run_times": {"this_property": ["Our DFT code, r²SCAN DFPT permittivity and Born charges with their ground state (12 atoms, 128 k-points, further k-points of its own for the field's response): 67 s on 16 vCPUs (AMD EPYC).", "Our DFT code, RPA@r²SCAN dielectric matrix at one q-point with its ground state (12 atoms, 4 k-points, 798 empty bands, 150 eV screening cutoff): 12 s on 16 vCPUs (Intel Xeon).", "Our DFT code, DD-RSH-CAM single point (12 atoms, 80 k-points): 74 s on 16 vCPUs (Intel Xeon).", "Our DFT code, DD-RSH-CAM's screened stand-in single point with band energies (12 atoms, 80 k-points, bands at 7 k-points): 2.5 min on 16 vCPUs (Intel Xeon).", "Our DFT code, r²SCAN single point (12 atoms, 48 k-points): 5 s on 4 vCPUs (AMD EPYC).", "Our DFT code, HSE06 single point with band energies (12 atoms, 80 k-points, bands at 7 k-points): 2.7 min on 16 vCPUs (Intel Xeon).", "Our DFT code, r²SCAN single point with band energies (12 atoms, 96 k-points, bands at 4 k-points): 16 s on 4 vCPUs (Intel Xeon).", "Our DFT code, r²SCAN DFPT Γ-point phonons, permittivity and Born charges with their ground state (12 atoms, 128 k-points, further k-points of its own for the field's response): 1.7 min on 16 vCPUs (AMD EPYC).", "pydefect, finite-size charge corrections, 16 runs: 2 to 3 s each on 4 vCPUs, summing to 34 s.", "Its runs, timed or not, include those on the perfect crystal, and the semilocal search for the defect's structures."]}}